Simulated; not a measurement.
{"formula": "Ag3PdF7", "space_group": "Cm", "property": "phonon spectrum", "method": {"name": "harmonic phonons by finite displacements in r²SCAN", "program": "The DFT code for the forces and phonopy 4.13 for the dynamical matrices, with our own scripts for the force constants, their interpolation and the sums", "known_error": "In our tests of r²SCAN on insulators without moments, the highest optical frequency at Γ, without any longitudinal shift, was typically 1.3% from the measured one (91 crystals) and the entropy at 298 K 1.2% (62), with nine in ten within about 6 and 4%, but one soft polar mode was 30% too low. Those tests had phonopy's usual interpolation, and not this one, which hasn't been tested against measurement. It's least sure for the softest sound waves, which it can make too stiff or too soft, and so for the displacements, above all in layers, chains or molecules."}, "notes": ["The force constants are from frozen waves at 6 distinct wavevectors, on a superlattice that is at least 10 Å across.", "The LO–TO splitting is from Born charges and ε∞ found by perturbation theory with r²SCAN.", "The optical frequencies at Γ are without the shift of the longitudinal modes.", "The sums over the modes are given whether or not the crystal survives to each temperature, and leave out anharmonicity and thermal expansion.", "An instability between the calculated wavevectors could be missed, as could a weak one to a uniform strain.", "The Debye temperature is that of a Debye spectrum with the same mean frequency, and can lie far from the usual one, which rests on the sound waves.", "Wavevectors q are in the reciprocal axes of the conventional cell.", "The remaining notes are on the crystal's structure and ground state.", "r²SCAN puts Cu's and Ag's filled d levels too high, so such a compound's gap is typically 1 to 2 eV too narrow, and can close."], "caution": "The crystal's structure or ground state is in some doubt; see the notes after the results.", "values": {"has_imaginary_modes": false, "highest_frequency_cm-1": 578, "optical_frequencies_at_gamma_cm-1": [38, 60, 66, 73, 74, 95, 98, 101, 111, 119, 138, 139, 156, 203, 210, 211, 226, 234, 237, 252, 274, 281, 326, 332, 451, 470, 473, 539, 547, 553], "highest_longitudinal_frequency_at_gamma_cm-1": 578, "frequencies_at_zone_boundary_cm-1": {"q = (0, 0, 1/2)": [25, 39, 47, 49, 50, 59, 71, 79, 85, 94, 106, 109, 120, 120, 134, 154, 206, 214, 219, 232, 234, 247, 258, 274, 283, 326, 337, 451, 452, 469, 542, 563, 575], "q = (1, 0, 1/2)": [30, 31, 61, 63, 71, 73, 80, 84, 90, 96, 116, 119, 120, 125, 132, 152, 198, 214, 221, 222, 231, 238, 259, 272, 278, 328, 333, 452, 461, 477, 541, 553, 555], "q = (1/2, 1/2, 1/2)": [30, 35, 44, 44, 54, 58, 64, 83, 96, 104, 112, 119, 125, 138, 143, 152, 206, 213, 217, 223, 230, 246, 252, 272, 278, 322, 336, 446, 462, 479, 544, 552, 572], "q = (1, 0, 0)": [32, 35, 50, 51, 59, 67, 68, 73, 101, 104, 106, 113, 128, 150, 151, 157, 205, 205, 215, 227, 230, 240, 255, 272, 280, 321, 333, 441, 462, 473, 541, 565, 569], "q = (1/2, 1/2, 0)": [35, 46, 50, 57, 65, 71, 77, 80, 90, 100, 111, 113, 115, 126, 139, 150, 207, 210, 219, 227, 234, 240, 257, 265, 286, 328, 330, 451, 461, 474, 540, 548, 572]}, "dispersion_cm-1": {"(ζ, 0, 0)": {"ζ = 0": [0, 0, 0, 38, 60, 66, 73, 75, 95, 100, 101, 111, 121, 138, 141, 156, 204, 211, 211, 226, 234, 237, 257, 275, 281, 326, 332, 453, 470, 473, 546, 547, 557], "ζ = 1/2*": [26, 34, 46, 60, 70, 71, 82, 86, 94, 95, 105, 112, 122, 127, 132, 154, 207, 207, 217, 230, 235, 237, 256, 269, 285, 327, 330, 453, 458, 473, 546, 555, 562], "ζ = 1": [32, 35, 50, 51, 59, 67, 68, 73, 101, 104, 106, 113, 128, 150, 151, 157, 205, 205, 215, 227, 230, 240, 255, 272, 280, 321, 333, 441, 462, 473, 541, 565, 569]}, "(0, ζ, 0)": {"ζ = 0": [0, 0, 0, 46, 66, 67, 74, 74, 95, 98, 105, 117, 119, 138, 139, 156, 203, 210, 213, 226, 234, 238, 252, 274, 292, 327, 332, 451, 470, 477, 539, 553, 569], "ζ = 1/2*": [32, 37, 42, 51, 60, 71, 73, 75, 89, 100, 106, 114, 121, 138, 148, 157, 207, 209, 218, 226, 234, 239, 253, 270, 285, 325, 332, 449, 464, 473, 544, 556, 570], "ζ = 1": [32, 35, 50, 51, 59, 67, 68, 73, 101, 104, 106, 113, 128, 150, 151, 157, 205, 205, 215, 227, 230, 240, 255, 272, 280, 321, 333, 441, 462, 473, 541, 565, 569]}, "(0, 0, ζ)": {"ζ = 0": [0, 0, 0, 38, 60, 66, 73, 76, 98, 99, 101, 111, 121, 138, 139, 157, 204, 211, 212, 226, 234, 237, 256, 278, 281, 326, 338, 453, 471, 473, 539, 547, 572], "ζ = 1/4*": [23, 28, 40, 48, 57, 60, 71, 72, 93, 93, 104, 109, 121, 133, 136, 154, 208, 214, 215, 226, 234, 243, 257, 276, 282, 326, 337, 452, 462, 470, 541, 556, 573], "ζ = 1/2": [25, 39, 47, 49, 50, 59, 71, 79, 85, 94, 106, 109, 120, 120, 134, 154, 206, 214, 219, 232, 234, 247, 258, 274, 283, 326, 337, 451, 452, 469, 542, 563, 575]}}, "density_of_states": {"bin_width_cm-1": 40, "percent_of_modes": [6, 17, 14, 12, 0, 17, 8, 2, 6, 0, 0, 9, 0, 6, 3]}, "mean_frequency_cm-1": 220, "mean_frequency_by_element_cm-1": {"Ag": 88, "Pd": 262, "F": 270}, "debye_temperature_of_the_mean_frequency_K": 422, "widest_gap_cm-1": 98, "branch_groups": [{"branches": 16, "range_cm-1": [0, 158], "kinetic_energy_percent": {"Ag": 54, "F": 36}}, {"branches": 9, "range_cm-1": [198, 292], "kinetic_energy_percent": {"F": 92}}, {"branches": 2, "range_cm-1": [321, 343], "kinetic_energy_percent": {"F": 89, "Ag": 10}}, {"branches": 3, "range_cm-1": [441, 479], "kinetic_energy_percent": {"F": 99}}, {"branches": 3, "range_cm-1": [539, 578], "kinetic_energy_percent": {"F": 71, "Pd": 29}}], "zero_point_energy_meV_per_atom": 40.9, "vibrational_free_energy_meV_per_atom": {"50 K": 40, "100 K": 35, "200 K": 16, "298 K": -13, "600 K": -143, "1000 K": -374}, "vibrational_entropy_J_per_K_mol_atoms": {"50 K": 5.2, "100 K": 12.6, "200 K": 24.2, "298 K": 32.6, "600 K": 48.8, "1000 K": 61.3}, "isochoric_heat_capacity_J_per_K_mol_atoms": {"50 K": 7.7, "100 K": 13.7, "200 K": 19.6, "298 K": 22.0, "600 K": 24.1, "1000 K": 24.6}, "isochoric_specific_heat_at_298_K_J_per_g_K": 0.43, "mean_on_site_force_constant_N_per_m": {"Ag": 70, "Pd": 686, "F": 107}, "rms_displacement_along_one_axis_at_298_K_Å": {"Ag": 0.148, "Pd": 0.104, "F": 0.156}, "rms_displacement_along_one_axis_at_0_K_Å": {"Ag": 0.049, "Pd": 0.037, "F": 0.072}, "rms_displacement_by_axis_at_298_K_Å": {"Ag": {"a": 0.127, "b": 0.172, "c": 0.145}, "Pd": {"a": 0.103, "b": 0.103, "c": 0.112}, "F": {"a": 0.149, "b": 0.152, "c": 0.166}}}, "structure": {"cell": {"a": 7.78, "b": 7.771, "c": 5.798, "beta": 118.3}, "sites": [["Ag", "2a", 0, 0, 0], ["Ag", "4b", 0.0012, 0.2366, 0.406], ["Pd", "2a", 0.4944, 0, -0.0852], ["F", "2a", 0.3564, 0, 0.1218], ["F", "2a", 0.6437, 0, 0.7268], ["F", "2a", 0.98, 0, 0.602], ["F", "4b", 0.1586, 0.3161, 0.1444], ["F", "4b", 0.3318, 0.1788, 0.6825]], "relaxed_in": "r²SCAN", "starting_structure": "a calculated one from the Alexandria database"}, "ground_state": {"method": "r²SCAN", "program": "dft", "energy_above_hull_meV_per_atom": 29, "magnetic_order": "none"}, "notes_on_the_results": {"notes": ["For the interpolation, each force constant, apart from the dipoles' part, which is summed by Ewald's method, is shared among its pair's periodic images, with weights that fall as the seventh power of their distance, and the shares are then adjusted to meet Born and Huang's conditions of rotational invariance and zero stress. That leaves the modes at the superlattice's own wavevectors as they were calculated.", "The zone's boundary is listed only where a wave doubles the cell. The softest mode there has 75% of its kinetic energy on Ag and 24% on F, and moves the atoms mostly along b. Ag moves furthest.", "The dispersion's lines are in the reciprocal axes of the conventional cell, and run from Γ up to the wave that doubles the primitive cell. A point with * is interpolated, which is least sure for the lowest branches, and can make a real mode imaginary, or an imaginary one real. At ζ = 0 the longitudinal modes have their shift for that direction.", "The remaining notes are on the crystal's structure and ground state.", "The crystal's relaxation moved far from the starting structure."]}, "run_times": {"this_property": ["r²SCAN single point, 162 runs: from 15 s (11 atoms, 384 k-points) to 2.3 min (22 atoms, 192 k-points) on 16 vCPUs (Intel Xeon), summing to 1.7 h.", "r²SCAN DFPT permittivity and Born charges with their ground state (11 atoms, 144 k-points, further k-points of its own for the field's response): 52 s on 16 vCPUs (Intel Xeon).", "phonopy, phonon spectrum and thermal properties from given force constants (11 atoms): 8 s on 4 vCPUs (Intel Xeon).", "phonopy, phonon spectrum and thermal properties from given force constants (11 atoms): 28 s on 1 vCPU (Intel Xeon).", "phonopy, phonon density of states from given force constants (11 atoms): 10 s on 1 vCPU (Intel Xeon).", "phonopy, phonon dispersion from given force constants (11 atoms): 1 s on 1 vCPU (Intel Xeon).", "Together these used 27 vCPU-hours."]}}